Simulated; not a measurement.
{"formula": "Cs5SbSe4Cl2", "space_group": "Amm2", "property": "orbital make-up of the electronic states", "method": {"name": "r²SCAN+rVV10, with Löwdin's projections of the states", "program": "our DFT code", "known_error": "In our tests on 61 crystals, our DFT code and VASP agreed within 0.05 eV on a centre and 1 point on a share nine times in ten, but another choice of orbitals often changes a share by 10 to 60% of itself, and typically moves a centre by 0.1 eV, or by 0.3 for an early metal's d and 0.7 for a metal's p."}, "notes": ["Our DFT code projects the states on free atoms' orbitals, made orthogonal by Löwdin's method, and our own script averages over energy, so counts and shares are approximate.", "A shell's centre is the mean energy of the middle 80% of its filled states, over all its element's atoms, and its marks are the means around their 10% and 90% points. Its count includes its share of the bonds, so a formally empty shell has one too.", "Energies are from the valence-band top, and states are counted down to −17 eV. A shell may have gaps between its marks, so its centre is a mean and needn't be a level. Weight in a distant band can pull a mark far out, and the centre too.", "The shares of the highest filled and the lowest empty state are means over any states that are degenerate with them. Those within 0.3 eV can differ, since a flatter band nearby can outweigh that state.", "The rest of the states lies in shells that aren't named, such as most elements' outer s, or in no orbital, as between the atoms. Most metals' empty p shells aren't projected on, so their neighbours' counts and shares take in part of that weight.", "The empty d shell of Cs isn't projected on, so the other atoms' shares take in part of that weight.", "These states are calculated without spin–orbit coupling, which would split Cs 5p, Sb 5p and Se 4p.", "The remaining notes are on the crystal's structure and ground state.", "The gap in r²SCAN+rVV10 is typically 20 to 30% too narrow, by our tests."], "values": {"filled_shells": {"Cs 5p": {"electrons_per_atom": 6.0, "centre_eV": -7.9, "lower_mark_eV": -8.2, "upper_mark_eV": -7.7}, "Sb 5s": {"electrons_per_atom": 1.4, "centre_eV": -9.92, "lower_mark_eV": -13.2, "upper_mark_eV": -7.2}, "Sb 5p": {"electrons_per_atom": 2.6, "centre_eV": null, "lower_mark_eV": null, "upper_mark_eV": -3.0}, "Se 4p": {"electrons_per_atom": 4.9, "centre_eV": -1.06, "lower_mark_eV": -3.9, "upper_mark_eV": -0.2}, "Cl 3p": {"electrons_per_atom": 5.8, "centre_eV": -2.17, "lower_mark_eV": -2.4, "upper_mark_eV": -1.9}}, "shares_within_0.3_eV_of_the_valence_band_top_percent": {"Se 4p": 96, "the rest": 3}, "shares_within_0.3_eV_of_the_conduction_band_bottom_percent": {"Se 4p": 62, "Sb 5s": 24, "Sb 5p": 1, "the rest": 13}, "shares_of_the_highest_filled_state_percent": {"Se 4p": 97, "the rest": 2}, "shares_of_the_lowest_empty_state_percent": {"Se 4p": 61, "Sb 5s": 25, "Cl 3p": 1, "the rest": 14}}, "structure": {"cell": {"a": 10.716, "b": 11.372, "c": 8.364}, "sites": [["Cs", "2a", 0, 0, 0], ["Cs", "8f", 0.2506, 0.1889, 0.4985], ["Sb", "2b", 0.5, 0, 0.0291], ["Se", "4c", 0.3096, 0, 0.8584], ["Se", "4e", 0.5, 0.1753, 0.2043], ["Cl", "4d", 0, 0.2434, 0.2487]], "relaxed_in": "r²SCAN+rVV10", "starting_structure": "a calculated one from the Alexandria database"}, "ground_state": {"method": "r²SCAN+rVV10", "program": "our DFT code", "energy_above_hull_meV_per_atom": 76, "magnetic_order": "none"}, "notes_on_the_results": {"notes": ["Part of Sb 5p lies far down, among the s bands, which pull its lower mark down to −11.7 eV, and can pull its centre too, which comes out at −4.74 eV, so neither is given as a value.", "The highest energy at which Cs 5p holds most of the states is −7.62 eV, and the next band begins 0.20 eV above that."]}, "run_times": {"this_property": ["Our DFT code, r²SCAN+rVV10 single point with density of states (12 atoms, 48 k-points, 486-point k-mesh for the density of states): 2.0 min on 16 vCPUs (Intel Xeon)."]}}